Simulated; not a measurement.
{"formula": "MgHfIrPt", "space_group": "F-43m", "property": "Bader charges", "method": {"name": "r²SCAN, with Bader's analysis of the density", "program": "our DFT code", "known_error": "In our tests on over 100 crystals, our DFT code's and VASP's mean charges of an element differed by 0.01 e in the median, and by about 0.3 e at most, in perchlorates, where our DFT code's match a calculation with all the electrons."}, "notes": ["A Bader charge is not an oxidation state: in a salt it's usually smaller, and in an alloy it also counts how the atoms share the space.", "Our own script averages the atoms' charges, and gives any maximum of the density on a bond between two like atoms of a non-metal or metalloid to those atoms.", "Electrons between the atoms, as in an electride, count as an atom's unless the density has a maximum there.", "The values leave out spin–orbit coupling."], "structure": {"cell": {"a": 6.417}, "sites": [["Mg", "4a", 0, 0, 0], ["Hf", "4b", 0.5, 0.5, 0.5], ["Ir", "4c", 0.25, 0.25, 0.25], ["Pt", "4d", 0.75, 0.75, 0.75]], "relaxed_in": "r²SCAN", "starting_structure": "a calculated one from the Alexandria database"}, "values": {"mean_charges_e": {"Mg": 1.62, "Hf": 1.86, "Ir": -1.81, "Pt": -1.68}, "mean_basin_volumes_Å3": {"Mg": 5.1, "Hf": 12.2, "Ir": 24.8, "Pt": 24.0}}, "ground_state": {"method": "r²SCAN", "program": "our DFT code", "energy_above_hull_meV_per_atom": 47, "magnetic_order": "none"}, "run_times": {"this_property": ["Our DFT code, r²SCAN single point with Bader charges (4 atoms, 15×15×15 k-mesh): 19 s on 4 vCPUs (Intel Xeon)."]}}